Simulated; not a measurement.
{"formula": "CaAu3Bi", "space_group": "Cmcm", "property": "electric field gradients and quadrupole couplings", "method": {"name": "r²SCAN", "program": "dft", "known_error": "These runs use's own PAW data, which differ from the ground state's."}, "notes": ["Spin–orbit coupling is left out, which can move the gradients at and beside Au and Bi. In our tests it moved some heavy elements' by next to nothing, and Bi's in Bi₂Se₃ by over half."], "structure": {"cell": {"a": 3.706, "b": 28.177, "c": 4.489}, "sites": [["Ca", "4c", 0, 0.0741, 0.25], ["Au", "4c", 0, 0.3787, 0.25], ["Au", "4c", 0, 0.4735, 0.25], ["Au", "4c", 0, 0.6818, 0.25], ["Bi", "4c", 0, 0.7925, 0.25]], "relaxed_in": "r²SCAN", "starting_structure": "a calculated one from the Alexandria database"}, "values": {"sites": {"Ca": {"Vzz_1e21_V_per_m2": 1.37, "asymmetry": 0.16, "isotope": "43Ca", "quadrupole_coupling_size_MHz": 1.35, "highest_NQR_line_MHz": 0.288}, "Au1": {"Vzz_1e21_V_per_m2": 24.8, "asymmetry": 0.5, "isotope": "197Au", "quadrupole_coupling_size_MHz": 328, "highest_NQR_line_MHz": 171}, "Au2": {"Vzz_1e21_V_per_m2": 35.2, "asymmetry": 0.59, "isotope": "197Au", "quadrupole_coupling_size_MHz": 465, "highest_NQR_line_MHz": 246}, "Au3": {"Vzz_1e21_V_per_m2": 14.8, "asymmetry": 0.4, "isotope": "197Au", "quadrupole_coupling_size_MHz": 196, "highest_NQR_line_MHz": 100}, "Bi": {"Vzz_1e21_V_per_m2": 16.0, "asymmetry": 0.04, "Vzz_axis": "along a", "isotope": "209Bi", "quadrupole_coupling_size_MHz": 163, "highest_NQR_line_MHz": 27.2}}}, "ground_state": {"method": "r²SCAN", "program": "dft", "energy_above_hull_meV_per_atom": 81, "magnetic_order": "none"}, "notes_on_the_results": {"notes": ["The gradients are for atoms at rest. Vzz is the tensor's principal value of largest size. A coupling is the size of eQVzz/h, for the isotope's tabulated quadrupole moment Q (Stone, IAEA, INDC(NDS)-0833, 2021, and for Bi arXiv:2503.19488). A site's number counts its element's sites in the structure's order.", "By Löwdin's projections in the DFT code, Bi's p orbital along the axis of Vzz holds 1.01 electrons, and the two across it 1.13 each on average. These counts move charge from anions to cations, so they compare only between sites with like neighbours, and to about 0.03 electron. In our tests an imbalance of under 0.2 electron followed the gradient poorly.", "The gradient at Au1, Au2 and Au3 is less sure than the known error says. Those of linear gold(I) were 11 to 38% too small, and those of square-planar gold(III) up to 1.9 mm/s off, most of all where the measured one is near zero.", "At Ca, Au1, Au2 and Au3, a coarser mesh of k-points may change the gradient by up to a quarter, or by 0.04 × 10²¹ V/m² where it is small."]}, "run_times": {"this_property": ["r²SCAN single point with electric field gradients (10 atoms, 2,250 k-points): 42 s on 16 vCPUs (Intel Xeon).", "r²SCAN single point with electric field gradients on a coarser k-mesh as a check (10 atoms, 960 k-points): 61 s on 4 vCPUs (Intel Xeon).", "r²SCAN single point (10 atoms, 495 k-points): 22 s on 16 vCPUs (Intel Xeon).", "Together these used 21 vCPU-minutes."]}}